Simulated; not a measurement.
{"formula": "CaNi2Si", "space_group": "Pmmn", "property": "plasma frequency and Fermi velocity", "method": {"name": "r²SCAN", "program": "The DFT code and BoltzTraP2 26.3.1", "known_error": "In our tests on 28 metals, its plasma frequencies missed the measured ones by 13% in the median and were mostly too high, most of all in the magnets Fe and FeSn, at 1.7 and 2.6 times the measured."}, "notes": ["BoltzTraP2 interpolated the bands from 648 irreducible k-points. The sums over the Fermi surface are at 300 K, without spin–orbit coupling. The plasma frequency is Drude's, unscreened. All electrons are taken to have one mean free path λ, which isn't calculated. Correlations that make electrons heavier are left out."], "values": {"plasma_frequency_eV": 4.31, "rms_fermi_velocity_1e5_m_per_s": 6.02, "resistivity_times_mean_free_path_1e-16_ohm_m2": 16.6, "lowest_plasma_frequency_eV": 1.28, "highest_plasma_frequency_eV": 5.32, "resistivity_times_mean_free_path_along_best_axis_1e-16_ohm_m2": 10.5, "resistivity_times_mean_free_path_along_worst_axis_1e-16_ohm_m2": 139}, "structure": {"origin_choice": 2, "cell": {"a": 3.947, "b": 6.384, "c": 5.342}, "sites": [["Ca", "2a", 0.25, 0.25, 0.1231], ["Ni", "4e", 0.25, 0.062, 0.611], ["Si", "2b", 0.25, 0.75, 0.3927]], "relaxed_in": "r²SCAN", "starting_structure": "a calculated one from the Alexandria database"}, "ground_state": {"method": "r²SCAN", "program": "dft", "energy_above_hull_meV_per_atom": 0, "magnetic_order": "none"}, "notes_on_the_results": {"notes": ["The plasma frequency is 5.32 eV along b, 5.09 along a and 1.28 along c, with a root mean square of 4.31. On their own k-mesh, these sums have 0.33 states per eV and atom at the Fermi level.", "The resistivity times λ is 10.5 × 10⁻¹⁶ Ω m² along b, 12.9 along a and 139 along c, with a harmonic mean of 16.6."]}, "run_times": {"this_property": ["r²SCAN single point with band energies (8 atoms, 320 k-points, bands at 105 k-points): 21 s on 4 vCPUs (AMD EPYC).", "r²SCAN single point with band energies, 4 runs (8 atoms, 320 k-points): from 9 s (bands at 260 k-points) to 13 s (bands at 648 k-points) on 16 vCPUs (AMD EPYC), summing to 42 s.", "BoltzTraP2, band interpolation and Boltzmann transport, 3 runs (8 atoms, 5 bands): from 4 s (105 irreducible k-points) to 6 s (648 irreducible k-points) on 4 vCPUs (AMD EPYC), summing to 15 s.", "Together these used 14 vCPU-minutes."]}}